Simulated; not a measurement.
{"formula": "Ce5CmN6", "space_group": "C2/m", "property": "electric field gradients and quadrupole couplings", "method": {"name": "r²SCAN", "program": "dft", "known_error": "In our tests on 74 crystals, none a known magnet or with a U, 83 quadrupole couplings lay typically 10% from the measured ones, but small ones can be far off, and in four salts with nearly degenerate d orbitals Fe's Mössbauer splittings were mostly 1.6 to 3 times too large."}, "notes": ["The gradients are for atoms at rest. Vzz is the tensor's principal value of largest size. A coupling is the size of eQVzz/h, for the isotope's tabulated quadrupole moment Q (Stone, IAEA, INDC(NDS)-0833, 2021). A site's number counts its element's sites in the structure's order.", "Spin–orbit coupling is left out, which can move the gradients at and beside Ce and Cm. In our tests it moved some heavy elements' by next to nothing, and Bi's in Bi₂Se₃ by over half.", "The gradients are those of the magnetic state, whose order, uneven filling of the orbitals or slight distortion can give a site a gradient or an asymmetry that the structure's symmetry forbids. Where it makes a site's atoms differ, the largest is given. An NQR line leaves out the hyperfine field of that order, which would split it.", "The remaining notes are on the crystal's structure and ground state.", "Nearly all the compounds of Cm from which the hull is built are copies of like elements' compounds, so a missing competing phase is likelier than usual.", "r²SCAN leaves the 4f electron of trivalent Ce at the Fermi level, which can make an insulator a metal. A partly filled 4f shell has several states in r²SCAN, and a calculation can end in one that is up to 0.1 eV per atom above the lowest.", "r²SCAN can give a metal moments that are too large, or that the real one lacks, and can choose the wrong order."], "caution": "The crystal's structure or ground state is in some doubt; see the notes after the results.", "structure": {"cell": {"a": 6.212, "b": 10.754, "c": 6.211, "beta": 109.48}, "sites": [["Ce", "2a", 0, 0, 0], ["Ce", "4g", 0, 0.3335, 0], ["Ce", "4h", 0, 0.1667, 0.5], ["Cm", "2d", 0, 0.5, 0.5], ["N", "4i", 0.2498, 0, 0.7513], ["N", "8j", 0.2507, 0.3328, 0.7507]], "relaxed_in": "r²SCAN", "starting_structure": "a guess, made by putting other elements into another crystal's structure, with its cell estimated from like compounds, by learned potentials and a fit to DFT's volumes"}, "values": {"sites": {"Ce1": {"Vzz_1e21_V_per_m2": null}, "Ce2": {"Vzz_1e21_V_per_m2": null}, "Ce3": {"Vzz_1e21_V_per_m2": null}, "Cm": {"Vzz_1e21_V_per_m2": null}, "N1": {"Vzz_1e21_V_per_m2": 0.42, "asymmetry": 0.06, "Vzz_axis": "along its bonds to Ce and Cm", "isotope": "14N", "quadrupole_coupling_size_MHz": 0.206, "highest_NQR_line_MHz": 0.158}, "N2": {"Vzz_1e21_V_per_m2": 0.41, "asymmetry": 0.03, "Vzz_axis": "along its bonds to Ce and Cm", "isotope": "14N", "quadrupole_coupling_size_MHz": 0.202, "highest_NQR_line_MHz": 0.153}}}, "ground_state": {"method": "r²SCAN", "program": "dft", "energy_above_hull_meV_per_atom": 4, "magnetic_order": "ferrimagnetic", "kind_of_order_is_decided_in_this_method": false}, "notes_on_the_results": {"notes": ["In 10²¹ V/m², Vzz comes out as +0.38 (asymmetry 0.03) at Ce1, +0.05 (asymmetry 0.53) at Ce2, −0.11 (asymmetry 0.48) at Ce3 and +0.22 (asymmetry 0.44) at Cm. That isn't given as a value, since the f shell may be partly filled, and this calculation can't be relied on for which of its orbitals are filled.", "By Löwdin's projections, N1's p orbital along the axis of Vzz holds 1.36 electrons, and the two across it 1.36 each on average; N2's p orbital along the axis of Vzz holds 1.36 electrons, and the two across it 1.36 each on average. These counts move charge from anions to cations, so they compare only between sites with like neighbours, and to about 0.03 electron. In our tests an imbalance of under 0.2 electron followed the gradient poorly.", "The remaining notes are on the crystal's structure and ground state.", "The magnetic order is undecided, since the lowest states are too close to rank with confidence."]}, "run_times": {"this_property": ["r²SCAN single point with electric field gradients, 2 runs (12 atoms, spin-polarised): 3.0 min (8×8×8 k-mesh) and 9.1 min (10×10×10 k-mesh) on 16 vCPUs (Intel Xeon).", "r²SCAN single point (12 atoms, 8×8×8 k-mesh, spin-polarised): 2.9 min on 16 vCPUs (Intel Xeon).", "Together these used 4.0 vCPU-hours."]}}